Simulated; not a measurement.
{"formula": "SrSnO3", "space_group": "I4/mcm", "property": "point defect", "of": {"defect": "Sr on Sn's site"}, "method": {"name": "r²SCAN supercell at one k-point, searched from several starting structures in PBEsol, corrected for its size, and set against HSE06's band edges", "program": "VASP 6.6.1, with our DFT code for the band edges and the permittivity, and pydefect 0.10.1 for the correction", "known_error": "This sort of defect wasn't checked systematically, but donors' levels deeper than 0.1 eV were 0.4 eV from measured ones on average, and anion vacancies' 0.6 eV, and localised holes were up to 0.8 eV too deep; formation energies were 0.5 eV off for Schottky and Frenkel pairs, nearly all in halides, and a like calculation of neutral oxygen vacancies was 0.8 eV off."}, "notes": ["Charges from 0 to −2 were calculated, in a supercell of 60 atoms whose images lie 9.9 Å apart. There, at one mean-value k-point, away from Γ, VASP relaxed nine defect structures with PBEsol, and then, with r²SCAN, the best at each charge that the defect held. A relaxation stops, often at its first step in the second functional, once it is predicted to gain under 4 meV more in the first or 8 meV in the second, and that gain is counted. One that runs out of steps may have up to 50 meV left. The size correction (after Kumagai and Oba) uses a static permittivity of 15.2 to 18.8 by axis.", "O₂ is taken as no richer than at 1000 K and 1 bar, and all else is at 0 K.", "This Sr has no valence electron left to give once the defect's charge is −2, so at 0 the further holes are on the host's atoms, some of which may have formed a new bond. Only the nearest neighbours are listed, so longer bonds may be left out. HSE06 often makes so wide a gap too narrow, by a few tenths of an eV or, in the widest, by over 2 eV, so levels may lie further from one edge or both than is given, and one just inside the true gap may be missed. The edges' error also passes into the formation energies of charged states, and of those with a shallow or localised carrier.", "The remaining notes are on the crystal's structure and ground state.", "A real form can lie above another if it is made at high pressure or temperature. DFT can also misrank two forms, as r²SCAN puts rutile above anatase, and hcp Co above bcc.", "The gap in r²SCAN is typically 20 to 30% too narrow, by our tests."], "caution": "Some of these results are doubtful; see the notes after them.", "values": {"host_band_gap_eV": 3.48, "stable_charges": [0, -1, -2], "further_charges_may_be_stable": true, "transition_levels": [{"charges": "0/-1", "above_valence_band_eV": null, "below_conduction_band_eV": null}, {"charges": "-1/-2", "above_valence_band_eV": 1.56, "below_conduction_band_eV": 1.91, "kind": "hole localised at the defect"}], "formation_energy_with_fermi_level_at_valence_band_top_eV": {"0": 5.46, "-1": 5.62, "-2": 7.18}, "formation_energy_with_fermi_level_in_mid_gap_eV": 3.7, "growth_for_these_energies": {"favours_the_defect": "most", "chemical_potentials_from_elements_at_0_K_eV": {"Sr": -5.04, "Sn": -4.04}, "in_equilibrium_with": ["O₂ gas at 1000 K and 1 bar", "solid Sr₃Sn₂O₇ from the Materials Project"]}, "opposite_growth": {"chemical_potentials_from_elements_at_0_K_eV": {"Sr": -3.96, "Sn": 0.0}, "in_equilibrium_with": ["elemental Sn", "solid SnO₂ from the Materials Project"], "adds_to_formation_energy_eV": 2.96}, "unpaired_electrons": {"0": 0, "-1": 1, "-2": 0}, "capture_of_a_carrier": {"charge_before": -1, "captures": "electron", "zero_phonon_line_eV": 1.91, "relaxation_energy_eV": 1.38, "mean_phonon_energy_meV": 52, "huang_rhys_factor": 26.4, "classical_barrier_to_nonradiative_capture_eV": 0.05, "emission_peak_if_radiative_eV": null, "emission_width_at_300_K_eV": null}}, "structure": {"cell": {"a": 5.675, "c": 8.225}, "sites": [["Sr", "4b", 0, 0.5, 0.25], ["Sn", "4c", 0, 0, 0], ["O", "4a", 0, 0, 0.25], ["O", "8h", 0.1979, 0.6979, 0]], "relaxed_in": "r²SCAN", "starting_structure": "a calculated one from the Materials Project"}, "ground_state": {"method": "r²SCAN", "program": "our DFT code", "energy_above_hull_meV_per_atom": 7, "magnetic_order": "none"}, "notes_on_the_results": {"notes": ["Aligned by the mean electrostatic potential, HSE06's valence-band top lies 0.82 eV below r²SCAN's, and its conduction-band bottom 0.09 eV above r²SCAN's, whose gap is 2.57 eV with the supercell's settings. These values leave out spin–orbit coupling, which hardly changes the ground state's gap. Unless it is said below, a deep level stays put while those edges move, so its depth changes by that edge's shift.", "The level (0/−1) isn't settled, since if the localised hole comes out too deep, it comes out too near the valence band. The crossing (0/−2) doesn't depend on that, and lies 0.86 eV above the valence-band top. At the level (−1/−2) the hole is localised on a pair of O that were 2.78 Å apart. Its energy is taken from the orbital that it empties, in the distorted cell with that orbital filled, since r²SCAN would spread it out, and moves with the valence-band top from r²SCAN to HSE06.", "At a charge of −2, it has 6 O at 2.28 Å, where Sn had 6 O at 2.05 Å. At a charge of 0, it has 6 O at 2.20 to 2.35 Å, where Sn had 6 O at 2.05 Å, and one O atom has moved 1.3 Å off its site. At a charge of −1 the defect has the localised hole. It is shared by two O, which close from 2.78 to 2.33 Å and hold 52% and 36% of its orbital.", "At a charge of −1 the defect can capture an electron from the conduction-band bottom, which frees 1.91 eV. The atoms then move, by 4.7 amu^½ Å in mass-weighted distance, and give 1.38 eV to phonons, so the emission peaks at 0.54 eV. Of that relaxation, 0.37 eV is the correction for the cell's size, mostly for the ions' polarisation beyond it. The motion and its forces are only those within the cell. By the forces that set off that motion, the phonons' mean energy is 52 meV, and so the Huang–Rhys factor is 26. That makes the band 0.63 eV wide at half its height in the cold, and 0.72 eV at 300 K. The two states' parabolas cross 0.05 eV up, which is the classical barrier to capture without light. Any error in HSE06's gap passes into these energies. Stiff modes rule the phonons' mean energy, so the Huang–Rhys factor is a lower bound. By these energies so much of what the capture frees goes to phonons that it would hardly give light, so its peak and width are only for information. In our tests in GaN, this method's emission peaks were 0.15 to 0.9 eV too low.", "No run was made at a positive charge, since the search stops where PBEsol shows no level of the defect's own for more holes, so such a state isn't ruled out.", "By this method a hole also traps itself in the perfect crystal, by 0.48 eV, so no more than the rest of its depth binds it to the defect.", "These numbers aren't settled, and are only for information. Counted from the valence-band top, the runs put the level (0/−1) at 0.16 eV.", "The remaining notes are on the crystal's structure and ground state.", "The crystal lies 7 meV per atom above another structure of this formula, a measured one (COD 9014162) in space group Pnma."]}, "run_times": {"this_property": ["Our DFT code, HSE06 single point with band energies (10 atoms, 75 k-points, bands at 3 k-points): 27 s on 16 vCPUs (AMD EPYC).", "Our DFT code, r²SCAN single point with band energies (10 atoms, 5×5×5 k-mesh, bands at 4 k-points): 6 s on 4 vCPUs (AMD EPYC).", "Our DFT code, r²SCAN DFPT Γ-point phonons, permittivity and Born charges with their ground state (10 atoms, 5×5×5 k-mesh, further k-points of its own for the field's response): 19 s on 16 vCPUs (AMD EPYC).", "pydefect, finite-size charge corrections, 11 runs: 2 to 3 s each on 4 vCPUs (AMD EPYC), summing to 29 s.", "Its runs, timed or not, include those on the perfect crystal, and any on an element, but not those behind its hull of competing phases."]}}